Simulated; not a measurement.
{"material": "amorphous P₉Te₆₅Se₂₆", "family": "selector and phase-change alloys", "design": {"base": "Te", "second": "Se", "second_percent": 26, "third": "P", "third_percent": 9, "fourth": null, "fourth_percent": 0}, "nominal_atomic_percent": {"P": 9.0, "Se": 26.0, "Te": 65.0}, "method": "One cell of this glass, which learned potentials quenched from the melt and DFT then relaxed. One cell's values scatter about the glass's. The melts were cooled under a load, which was chosen to bring six trial glasses near their measured densities. So fast a quench leaves more disorder than a real glass has, and the composition may really crystallise or unmix. VASP then calculated the cells in r²SCAN+rVV10 at one k-point, without spin. A cell counts as relaxed if no force is over 0.15 eV/Å. A learned potential proposes how the ions follow a strain or a field, and directions in which it slides are pinned. That can leave one cell's modulus a fifth too high. The moduli are Voigt's averages, an upper bound. Neighbours are counted within 0.4 Å of the sum of their covalent radii but not across four-membered rings, and their means are over the atoms. The mean bond length averages each kind of bond's median. The formation energy is from the elements' crystals and molecules, whose runs had their own cutoff and k-meshes, with no correction. The electrons' responses are plain r²SCAN's. The spectrum is of independent electrons on a finer mesh, with the empty bands raised by HSE06's shift. Tauc's line is fitted where α is 100,000 to 400,000 per cm. The index is at 1550 nm, from that spectrum alone. The index leaves out the defects' absorption, below the Tauc gap or under 0.25 eV in r²SCAN. A nearly gapless cell's index can be a fifth from the others'.", "check_against_measurements": {"summary": "Against measurements on chalcogenide films and glasses, this method's mean error, and its root-mean-square error in a change, were: density 3% low and 4% (32 cases, and 1 with no value); Young's modulus 14% low and 20% (32 cases); index 7% high and 11% (18 cases); dielectric constant κ 4% high and 24% (8 cases, and 2 with no value); Tauc gap 22% low and 29% (27 cases). Over amorphous materials of all sorts, they were 1% high and 2% for 50 bond lengths, and 1% high and 13% for 53 coordination numbers. Between like materials the Tauc gap did no better than predicting no change. There were too few cases to judge dielectric constant κ. No formation energy or thermal conductivity was compared.", "properties": {"density": {"bar": "met", "least_change_taken_as_resolved": "10%"}, "Young's modulus": {"bar": "missed, with an error in a change of 20%, against a bar of 13% and 44% for predicting no change", "least_change_taken_as_resolved": "22%"}, "refractive index": {"bar": "missed, with an error in a change of 11%, against a bar of 3.5% and 22% for predicting no change", "least_change_taken_as_resolved": "13%"}, "mean bond length": {"bar": "missed, with an error in a change of 2.7% among films, against a bar of 2% and 22% for predicting no change", "least_change_taken_as_resolved": "4%"}, "mean coordination number": {"bar": "missed, with an error in a change of 13% (15% among films), against a bar of 10% and 69% for predicting no change", "least_change_taken_as_resolved": "17%"}}, "failed": {"Tauc gap, between like materials": "an error in a change of 29%, against a bar of 9% and 24% for predicting no change"}}, "atoms_in_the_cell": {"P": 10, "Se": 26, "Te": 66}, "density_g_per_cm3": 5.098, "youngs_modulus_gpa": 17.198, "mean_coordination": 2.176, "mean_bond_length_angstrom": 2.641, "formation_energy_ev_per_atom": 0.086, "bulk_modulus_gpa": 13.32, "shear_modulus_gpa": 6.693, "failures": [], "structure_from_the_learned_potential": {"cubic_cell_side_angstrom": 15.06, "positions_angstrom": {"P": [[9.042, 6.158, 1.831], [10.802, 1.011, 12.396], [8.651, 0.538, 9.549], [12.418, 2.517, 12.749], [2.806, 9.99, 12.087], [6.905, 10.818, 13.752], [8.122, 13.693, 10.567], [7.405, 1.401, 12.671], [12.888, 1.824, 14.857], [14.333, 9.352, 12.222]], "Se": [[12.28, 3.407, 1.075], [15.047, 1.304, 14.715], [7.053, 1.842, 10.464], [11.551, 4.098, 8.51], [2.915, 8.989, 14.206], [4.163, 11.603, 11.788], [10.19, 12.846, 10.435], [10.711, 1.342, 10.114], [12.749, 10.924, 11.903], [1.004, 9.061, 5.849], [11.603, 0.123, 0.469], [14.045, 8.535, 14.401], [2.509, 8.515, 10.532], [0.833, 11.019, 12.574], [7.101, 10.624, 11.472], [6.324, 4.223, 1.637], [9.086, 11.161, 14.37], [9.281, 2.502, 13.299], [5.447, 6.768, 8.408], [7.723, 7.719, 2.798], [14.171, 1.816, 11.484], [7.693, 5.349, 0.13], [7.782, 14.261, 12.862], [6.999, 8.652, 14.567], [5.832, 2.282, 13.819], [5.864, 10.646, 4.195]], "Te": [[7.013, 0.066, 1.46], [10.999, 8.078, 9.019], [12.358, 13.172, 13.942], [12.809, 11.4, 0.928], [3.103, 14.033, 2.148], [12.39, 6.234, 7.373], [9.214, 13.672, 2.668], [4.251, 8.855, 5.624], [5.853, 4.119, 7.836], [14.028, 14.359, 10.995], [13.411, 10.275, 8.654], [7.388, 5.41, 11.639], [2.706, 4.455, 14.802], [9.718, 9.409, 5.838], [10.831, 1.262, 3.785], [13.551, 2.827, 5.115], [7.588, 10.198, 7.652], [0.414, 12.132, 4.207], [3.23, 1.559, 0.845], [10.066, 0.982, 6.396], [3.841, 3.514, 11.263], [4.529, 10.232, 2.066], [4.777, 14.344, 8.797], [0.342, 4.809, 6.076], [5.087, 6.97, 11.12], [4.812, 7.296, 14.223], [14.663, 6.199, 9.917], [2.214, 7.189, 7.17], [4.47, 0.233, 4.587], [3.36, 0.751, 11.97], [10.707, 7.543, 0.493], [8.332, 2.549, 2.488], [13.54, 14.312, 8.193], [0.678, 0.882, 6.362], [4.171, 7.401, 2.934], [9.508, 3.693, 6.895], [4.336, 12.63, 6.67], [7.698, 12.894, 6.545], [15.058, 3.712, 8.695], [13.5, 9.037, 6.126], [0.789, 1.706, 2.17], [2.165, 14.848, 9.757], [11.48, 12.198, 4.183], [11.53, 4.815, 4.502], [3.11, 3.681, 8.61], [8.037, 7.243, 8.491], [5.166, 12.878, 0.724], [6.167, 1.284, 6.719], [2.596, 2.274, 4.844], [13.708, 6.013, 14.025], [7.005, 3.383, 4.901], [8.241, 7.095, 5.312], [11.751, 6.69, 11.376], [0.796, 5.184, 12.495], [4.535, 10.309, 8.237], [1.565, 7.719, 2.124], [0.244, 12.209, 7.941], [0.413, 12.168, 1.448], [11.749, 8.564, 2.857], [1.147, 4.94, 1.952], [13.575, 14.114, 4.602], [13.524, 6.56, 3.534], [9.22, 7.299, 12.58], [8.546, 11.083, 1.88], [10.45, 12.59, 6.792], [9.684, 10.364, 11.323]]}}, "structure_relaxed_by_dft": {"cubic_cell_side_angstrom": 15.201, "positions_angstrom": {"P": [[9.245, 6.426, 1.863], [11.071, 0.973, 12.528], [8.924, 0.421, 9.702], [12.703, 2.469, 12.83], [2.872, 9.778, 12.134], [6.922, 10.921, 13.705], [8.319, 13.811, 10.834], [7.68, 1.549, 12.749], [13.117, 1.859, 14.962], [14.334, 9.228, 12.352]], "Se": [[12.586, 3.524, 0.996], [0.062, 1.286, 14.914], [7.375, 1.851, 10.505], [11.525, 4.035, 8.775], [2.854, 8.828, 14.242], [4.35, 11.288, 11.838], [10.383, 12.931, 10.724], [10.993, 1.186, 10.228], [12.915, 10.958, 12.243], [0.62, 9.014, 5.433], [11.718, 0.267, 0.553], [14.322, 8.607, 14.569], [2.624, 8.178, 10.594], [0.856, 10.854, 12.281], [7.159, 10.593, 11.462], [6.613, 4.353, 1.645], [9.147, 11.346, 14.183], [9.602, 2.573, 13.343], [5.496, 6.925, 8.378], [7.791, 7.97, 2.741], [14.53, 1.645, 11.698], [8.019, 5.49, 0.142], [8.03, 14.523, 13.075], [6.979, 8.834, 14.684], [6.164, 2.566, 13.817], [6.287, 11.273, 3.598]], "Te": [[6.885, 0.151, 1.322], [11.111, 8.18, 9.583], [12.354, 13.39, 14.312], [12.918, 11.557, 1.085], [3.229, 13.901, 2.076], [12.61, 6.017, 7.653], [9.088, 13.967, 2.548], [3.976, 9.292, 5.763], [5.695, 4.352, 7.891], [14.293, 14.365, 11.084], [13.982, 10.235, 8.865], [8.0, 5.77, 11.34], [2.791, 4.558, 14.589], [9.435, 9.041, 6.326], [11.015, 1.115, 4.132], [13.174, 2.8, 5.101], [7.663, 10.417, 7.942], [0.454, 12.217, 4.209], [3.155, 1.373, 1.165], [9.977, 0.841, 6.661], [3.967, 3.525, 11.35], [4.547, 10.528, 1.927], [5.033, 14.343, 8.656], [15.125, 4.769, 6.406], [5.043, 7.055, 10.989], [4.861, 7.279, 14.286], [14.562, 5.937, 9.874], [2.249, 7.291, 6.546], [4.331, 0.707, 4.746], [3.514, 0.779, 12.093], [10.974, 7.777, 0.608], [8.448, 2.751, 2.681], [13.603, 14.326, 8.369], [0.403, 0.943, 6.635], [4.274, 7.873, 2.99], [9.468, 3.675, 7.083], [3.812, 13.025, 6.578], [7.827, 12.791, 6.498], [15.057, 3.195, 8.72], [13.49, 9.101, 6.372], [0.687, 1.823, 2.27], [2.508, 14.901, 9.858], [11.536, 12.299, 3.92], [11.403, 4.988, 4.804], [3.077, 3.708, 8.743], [8.438, 7.218, 8.959], [5.221, 13.312, 0.235], [6.158, 1.307, 6.7], [2.2, 2.547, 5.086], [13.907, 6.0, 14.497], [7.072, 3.564, 5.021], [7.919, 7.05, 5.128], [11.948, 6.689, 11.782], [0.579, 5.025, 12.755], [3.328, 10.754, 8.178], [1.687, 7.899, 2.035], [0.481, 12.227, 8.083], [0.414, 12.522, 1.458], [12.217, 8.58, 3.011], [1.574, 5.126, 1.784], [13.615, 14.07, 4.613], [13.549, 6.223, 3.418], [9.476, 7.503, 13.007], [8.398, 11.385, 2.007], [10.576, 12.888, 6.642], [9.89, 10.504, 11.732]]}}, "run_times": ["melt and quench on a learned NEP in LAMMPS, and an anneal on PET-MAD-S 1.6, 6 runs (98 to 102 atoms): 818 to 1,886 s each on 4 vCPUs (AMD EPYC).", "r²SCAN+rVV10 relaxation in VASP, 6 runs (98 to 102 atoms): 1,033 to 2,564 s each on 16 vCPUs (AMD EPYC, Intel Xeon).", "r²SCAN response to a field in VASP, with no result, 2 runs: 68 to 95 s each on 16 vCPUs (AMD EPYC, Intel Xeon).", "r²SCAN+rVV10 elastic constants in VASP, 4 runs (98 to 102 atoms): 1,258 to 2,364 s each on 16 vCPUs (AMD EPYC, Intel Xeon).", "HSE06 levels in VASP, 3 runs (98 to 102 atoms): 229 to 342 s each on 16 vCPUs (AMD EPYC, Intel Xeon).", "r²SCAN optical spectrum in VASP, 3 runs (98 to 102 atoms): 645 to 779 s each on 16 vCPUs (AMD EPYC).", "r²SCAN response to a field in VASP (102 atoms): 5,766 s on 16 vCPUs (AMD EPYC).", "r²SCAN+rVV10 force constants in VASP (102 atoms): 844 s on 16 vCPUs (Intel Xeon).", "r²SCAN+rVV10 elastic constants in VASP, with no result: 359 s on 16 vCPUs (Intel Xeon)."]}